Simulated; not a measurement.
{"formula": "YHI2", "space_group": "R3m", "property": "refractive index and optical absorption", "method": {"name": "r²SCAN+rVV10 by independent particles, moved to HSE06's gap, without excitons, local fields, phonons or spin–orbit coupling", "program": "dft", "known_error": "In our tests on 54 crystals with direct gaps over 1.2 eV, it missed the refractive index measured below the gap by 3% on average, while Abbe numbers were about a quarter too high, and absorption near the edge was often only half the measured."}, "notes": ["Local fields would lower the index and the absorption most for light polarised perpendicular to its layers. In our tests on four layered semiconductors, that index less the one within the layers was 0.2 to 0.6 too high, so a large birefringence may be half the real one, and a small one many times too small or of the wrong sign. If p, d or f levels of I form a band edge, spin–orbit coupling mixes them, which can brighten a weak or forbidden transition, though not one that parity forbids, and can shrink the spread between polarisations.", "The onsets share the error of HSE06's gap. In our tests on 150 semiconductors to which it gave 1 to 4 eV, HSE06 missed the measured gap by 0.3 eV on average, and was up to about 1 eV too narrow in ionic ones.", "Coordinates of k are in the reciprocal axes of the conventional cell.", "The remaining notes are on the crystal's structure and ground state.", "The gap of a halide in r²SCAN+rVV10 is typically 25 to 35% too narrow, by our tests.", "With spin–orbit coupling a gap in r²SCAN+rVV10 is usually too narrow, so it needn't be nearer the real one than the gap without."], "caution": "Some of these results are doubtful; see the notes after them.", "structure": {"cell": {"a": 3.984, "c": 23.173}, "sites": [["Y", "3a", 0, 0, 0], ["H", "3a", 0, 0, 0.3333], ["I", "3a", 0, 0, 0.5755], ["I", "3a", 0, 0, 0.7578]], "relaxed_in": "r²SCAN+rVV10", "starting_structure": "a calculated one from the Open Quantum Materials Database"}, "values": {"refractive_index_at_long_wavelengths": 2.31, "electronic_permittivity": 5.35, "refractive_index_at_589_nm": 2.43, "refractive_index_at_589_nm_by_polarisation": {"across c": 2.44, "along c": 2.4}, "birefringence_at_long_wavelengths": 0.022, "birefringence_at_589_nm": 0.037, "abbe_number": 16, "onset_of_direct_absorption_at_1_per_μm_eV": 3.93, "onset_above_band_gap_eV": 0.31, "onset_of_direct_absorption_at_10_per_μm_eV": 4.02, "direct_absorption_at_589_nm_per_μm": 0, "efficiency_of_an_ideal_solar_cell_0.5_μm_thick_by_direct_absorption_percent": 0.1}, "ground_state": {"method": "r²SCAN+rVV10", "program": "dft", "energy_above_hull_meV_per_atom": 0, "magnetic_order": "none"}, "notes_on_the_results": {"notes": ["Every transition is moved up by 0.42 eV, which makes the least direct gap 3.92 eV, as in HSE06. The band gap in HSE06 is 3.62 eV, and without phonons nothing is absorbed between the two.", "The transition across r²SCAN+rVV10's least direct gap, at the zone-boundary point k = (0, 0, 1.5), is forbidden or nearly so: its Kane energy 2|p|²/m is under 0.01 eV. The first transition at that point whose mean Kane energy is 1 eV or more lies 0.04 eV higher. But absorption is strong just above that gap, so the transition across the least direct gap doesn't describe the edge.", "Some polarisation reaches 1 per μm at 3.92 eV, and at 4.02 eV all of them do, a spread of 0.09 eV. By axis, it is first reached at 3.92 eV across c and 4.02 eV along c.", "Up to 11 eV, the mean ε₂, smoothed by 0.1 eV, has peaks of 11 at 5.9 eV, 10 at 6.4 eV and 5.3 at 9.0 eV.", "Spin–orbit coupling, which is left out, narrows the least direct gap by 0.17 eV, and may move the onsets by as much.", "The remaining notes are on the crystal's structure and ground state.", "The crystal's relaxation began in space group Cm with 4 atoms in the primitive cell, and ended within 0.03 Å of the higher symmetry of space group R3m."]}, "run_times": {"this_property": ["HSE06 single point with band energies (4 atoms, 50 k-points, bands at 4 k-points): 11 s on 16 vCPUs (AMD EPYC).", "r²SCAN+rVV10 single point with independent-particle optics (4 atoms, 147 k-points, 48 bands, k·p interpolation between the k-points): 30 s on 4 vCPUs (AMD EPYC).", "r²SCAN+rVV10 single point with independent-particle optics (4 atoms, 147 k-points, 1 k-point for the optics, 16 empty bands): 23 s on 4 vCPUs (Intel Xeon).", "Together these used 6.5 vCPU-minutes."]}}